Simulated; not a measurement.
{"series": "Atoms on a site of Bi, in monolayer BiOCl", "what_changes": "what is put in", "about": "These values are gathered from the members' own records, and the series may have further members that aren't given here. A pair of members is compared in the methods that have both. The methods disagree on it if two put it in opposite orders, each by more than any stated margin, and it's otherwise too close to tell if one is within that margin. Signs are counted likewise. A percentage is null where the mean size is within the margin. Agreement between methods doesn't show that they're right.", "quantities": [{"quantity": "the neutral defect's formation energy, with every element from its own phase, in eV", "methods_and_checks": ["Plane-wave DFT, of single defects or pairs in free-standing monolayers, in cells of 72 to 252 sites at Γ, with no spin–orbit coupling. Each charge's lowest shape and spin was searched for, and charged cells are corrected to a lone defect. HSE06, r²SCAN+rVV10 and rev-vdW-DF2 are relaxed on their own lattices. The screened hybrid, whose exact exchange follows the sheet's screening, is a single point on HSE06's structure. X_Y is X on a site of Y, v a vacancy, ad an adatom and i an interstitial. The levels missed their lab check, by about 15% of the gap against 12 that were measured on substrates, and ordered those no better than chance. HSE06's type of doping was right in 24 of 26 cases. No formation energy was checked against a measurement."], "members": [{"member": "v_Bi", "note": "At the charge 0, r²SCAN+rVV10 has another shape or spin than HSE06, and rev-vdW-DF2 starts from that. At the charge 0 the same atoms were 0.1 eV lower as another defect, in r²SCAN+rVV10, which isn't counted.", "HSE06": 6.42, "r²SCAN+rVV10": 7.21, "rev-vdW-DF2": 6.81}, {"member": "O_Bi", "HSE06": 6.36, "r²SCAN+rVV10": 6.77, "rev-vdW-DF2": 6.32}, {"member": "Si_Bi", "note": "A carrier spreads over the cell, so this value depends on the cell's size. In r²SCAN+rVV10 it moves by +0.00 eV from Γ to the zone's boundary. At the charge 0, r²SCAN+rVV10 has another shape or spin than HSE06, and rev-vdW-DF2 starts from that.", "HSE06": -0.26, "r²SCAN+rVV10": 0.03, "rev-vdW-DF2": 0.08}, {"member": "Cl_Bi", "HSE06": 5.69, "r²SCAN+rVV10": 5.97, "rev-vdW-DF2": 5.66}, {"member": "Zn_Bi", "note": "A carrier spreads over the cell, so this value depends on the cell's size. In r²SCAN+rVV10 it moves by +0.15 eV from Γ to the zone's boundary.", "HSE06": 2.27, "r²SCAN+rVV10": 2.16, "rev-vdW-DF2": 2.19}, {"member": "Ga_Bi", "note": "At the charge 0 the same atoms were 0.2 eV lower as another defect, in HSE06, which isn't counted.", "HSE06": -0.19, "r²SCAN+rVV10": 0.09, "rev-vdW-DF2": 0.27}, {"member": "Ge_Bi", "HSE06": 1.35, "r²SCAN+rVV10": 1.5, "rev-vdW-DF2": 1.43}, {"member": "In_Bi", "HSE06": -0.26, "r²SCAN+rVV10": -0.27, "rev-vdW-DF2": 0.17}, {"member": "Sn_Bi", "HSE06": 0.79, "r²SCAN+rVV10": 0.73, "rev-vdW-DF2": 0.78}, {"member": "Sb_Bi", "HSE06": 0.25, "r²SCAN+rVV10": 0.36, "rev-vdW-DF2": 0.27}], "agreement": {"margin": 0.1, "all methods": {"on_each_member's_sign": {"agree": 7, "disagree": 2, "too_close_to_tell": 1}, "on_each_pair's_order": {"agree": 39, "disagree": 0, "too_close_to_tell": 6}}, "r²SCAN+rVV10 against HSE06": {"on_each_member's_sign": {"agree": 8, "disagree": 0, "too_close_to_tell": 2}, "on_each_pair's_order": {"agree": 41, "disagree": 0, "too_close_to_tell": 4}, "mean_difference": 0.213, "mean_absolute_difference_as_percent_of_the_mean_size": 10.4, "mean_absolute_difference_in_changes_between_members_as_percent_of_their_mean_size": 9.5}, "rev-vdW-DF2 against HSE06": {"on_each_member's_sign": {"agree": 7, "disagree": 2, "too_close_to_tell": 1}, "on_each_pair's_order": {"agree": 39, "disagree": 0, "too_close_to_tell": 6}, "mean_difference": 0.156, "mean_absolute_difference_as_percent_of_the_mean_size": 7.9, "mean_absolute_difference_in_changes_between_members_as_percent_of_their_mean_size": 8.0}}}, {"quantity": "the (+1/0) level, in eV above the middle of each method's own gap", "methods_and_checks": ["Plane-wave DFT, of single defects or pairs in free-standing monolayers, in cells of 72 to 252 sites at Γ, with no spin–orbit coupling. Each charge's lowest shape and spin was searched for, and charged cells are corrected to a lone defect. HSE06, r²SCAN+rVV10 and rev-vdW-DF2 are relaxed on their own lattices. The screened hybrid, whose exact exchange follows the sheet's screening, is a single point on HSE06's structure. X_Y is X on a site of Y, v a vacancy, ad an adatom and i an interstitial. The levels missed their lab check, by about 15% of the gap against 12 that were measured on substrates, and ordered those no better than chance. HSE06's type of doping was right in 24 of 26 cases. No formation energy was checked against a measurement."], "members": [{"member": "v_Bi", "note": "Its atoms didn't stay as named."}, {"member": "O_Bi", "note": "HSE06's gap is 3.77 eV. In HSE06 and the screened hybrid the perfect sheet's own level for trapped holes is deeper than this one or within 0.2 eV of it, so in this step the defect holds them little better, if at all. At the charge +1, r²SCAN+rVV10 has another shape or spin than HSE06, and rev-vdW-DF2 starts from that. At the charge +1 the carrier is lower when spread over the cell in r²SCAN+rVV10, where a higher state that holds it is counted. In HSE06 the charge +1 is never the lowest (negative U).", "HSE06": -1.76, "screened hybrid": -1.96, "r²SCAN+rVV10": -1.96}, {"member": "Si_Bi", "note": "HSE06's gap is 3.77 eV. A carrier spreads over the cell, so this is a shallow, band-like level whose depth is mostly set by the cell's size, above all in the screened hybrid. In r²SCAN+rVV10 it moves by -0.00 eV from Γ to the zone's boundary. At the charge 0, r²SCAN+rVV10 has another shape or spin than HSE06, and rev-vdW-DF2 starts from that. At the charge +1 the same atoms were 0.3 eV lower as another defect, in r²SCAN+rVV10's rough search, which isn't counted. In HSE06 the charge 0 is never the lowest (negative U).", "HSE06": 1.73, "screened hybrid": 1.86, "r²SCAN+rVV10": 1.44, "rev-vdW-DF2": 1.52}, {"member": "Cl_Bi", "note": "HSE06's gap is 3.77 eV. In HSE06 the charge +1 is never the lowest (negative U).", "HSE06": -1.48, "screened hybrid": -1.5, "r²SCAN+rVV10": -1.51, "rev-vdW-DF2": -1.3}, {"member": "Zn_Bi", "note": "HSE06's gap is 3.77 eV. A carrier spreads over the cell at one of the two charges, so this value depends on the cell's size. In r²SCAN+rVV10 it moves by +0.14 eV from Γ to the zone's boundary. At the charge +1, r²SCAN+rVV10 has another shape or spin than HSE06, and rev-vdW-DF2 starts from that. In HSE06 the charge +1 is never the lowest (negative U).", "HSE06": -0.79, "screened hybrid": -1.0, "r²SCAN+rVV10": -1.67, "rev-vdW-DF2": -1.4}, {"member": "Ga_Bi", "note": "No such level was found in or near the gap, though a (+2/0) level was."}, {"member": "Ge_Bi", "note": "HSE06's gap is 3.77 eV. At the charge +1 the same atoms were 0.5 eV lower as another defect, in r²SCAN+rVV10's rough search, which isn't counted. In HSE06 the charge 0 is never the lowest (negative U).", "HSE06": 0.55, "screened hybrid": 0.45, "r²SCAN+rVV10": 0.15, "rev-vdW-DF2": 0.17}, {"member": "In_Bi", "note": "No such level was found in or near the gap, though a (+2/0) level was."}, {"member": "Sn_Bi", "note": "HSE06's gap is 3.77 eV. In HSE06 the charge 0 is never the lowest (negative U).", "HSE06": 0.6, "screened hybrid": 0.56, "r²SCAN+rVV10": 0.31, "rev-vdW-DF2": 0.23}, {"member": "Sb_Bi", "note": "HSE06's gap is 3.77 eV. In HSE06 the charge +1 is never the lowest (negative U).", "HSE06": -1.18, "screened hybrid": -1.14, "r²SCAN+rVV10": -1.21, "rev-vdW-DF2": -1.18}], "agreement": {"margin": 0.1, "all methods": {"on_each_member's_sign": {"agree": 7, "disagree": 0}, "on_each_pair's_order": {"agree": 18, "disagree": 2, "too_close_to_tell": 1}}, "screened hybrid against HSE06": {"on_each_member's_sign": {"agree": 7, "disagree": 0}, "on_each_pair's_order": {"agree": 20, "disagree": 0, "too_close_to_tell": 1}, "mean_difference": -0.0571, "mean_absolute_difference_as_percent_of_the_mean_size": 9.1, "mean_absolute_difference_in_changes_between_members_as_percent_of_their_mean_size": 9.7}, "r²SCAN+rVV10 against HSE06": {"on_each_member's_sign": {"agree": 7, "disagree": 0}, "on_each_pair's_order": {"agree": 18, "disagree": 2, "too_close_to_tell": 1}, "mean_difference": -0.303, "mean_absolute_difference_as_percent_of_the_mean_size": 26.2, "mean_absolute_difference_in_changes_between_members_as_percent_of_their_mean_size": 20.7}, "rev-vdW-DF2 against HSE06": {"on_each_member's_sign": {"agree": 6, "disagree": 0}, "on_each_pair's_order": {"agree": 12, "disagree": 1, "too_close_to_tell": 2}, "mean_difference": -0.232, "mean_absolute_difference_as_percent_of_the_mean_size": 27.6, "mean_absolute_difference_in_changes_between_members_as_percent_of_their_mean_size": 23.1}}}, {"quantity": "the (0/-1) level, in eV above the middle of each method's own gap", "methods_and_checks": ["Plane-wave DFT, of single defects or pairs in free-standing monolayers, in cells of 72 to 252 sites at Γ, with no spin–orbit coupling. Each charge's lowest shape and spin was searched for, and charged cells are corrected to a lone defect. HSE06, r²SCAN+rVV10 and rev-vdW-DF2 are relaxed on their own lattices. The screened hybrid, whose exact exchange follows the sheet's screening, is a single point on HSE06's structure. X_Y is X on a site of Y, v a vacancy, ad an adatom and i an interstitial. The levels missed their lab check, by about 15% of the gap against 12 that were measured on substrates, and ordered those no better than chance. HSE06's type of doping was right in 24 of 26 cases. No formation energy was checked against a measurement."], "members": [{"member": "v_Bi", "note": "HSE06's gap is 3.77 eV. At the charge 0, r²SCAN+rVV10 has another shape or spin than HSE06, and rev-vdW-DF2 starts from that. At the charge 0 the same atoms were 0.1 eV lower as another defect, in r²SCAN+rVV10, which isn't counted.", "HSE06": -0.99, "screened hybrid": -1.18, "r²SCAN+rVV10": -1.27, "rev-vdW-DF2": -1.07}, {"member": "O_Bi", "note": "HSE06's gap is 3.77 eV.", "HSE06": -1.08, "screened hybrid": -1.2, "r²SCAN+rVV10": -1.14, "rev-vdW-DF2": -0.74}, {"member": "Si_Bi", "note": "HSE06's gap is 3.77 eV. A carrier spreads over the cell at one of the two charges, so this value depends on the cell's size. In r²SCAN+rVV10 it moves by -0.00 eV from Γ to the zone's boundary. At the charge 0, r²SCAN+rVV10 has another shape or spin than HSE06, and rev-vdW-DF2 starts from that. In HSE06 the charge 0 is never the lowest (negative U).", "HSE06": 1.68, "screened hybrid": 1.56, "r²SCAN+rVV10": 1.61, "rev-vdW-DF2": 1.37}, {"member": "Cl_Bi", "note": "HSE06's gap is 3.77 eV. At the charge -1, r²SCAN+rVV10 has another shape or spin than HSE06, and rev-vdW-DF2 starts from that. In HSE06 the charge -1 is never the lowest (negative U).", "HSE06": 0.18, "screened hybrid": 0.08, "r²SCAN+rVV10": -0.22, "rev-vdW-DF2": -0.12}, {"member": "Zn_Bi", "note": "HSE06's gap is 3.77 eV. A carrier spreads over the cell, so this is a shallow, band-like level whose depth is mostly set by the cell's size, above all in the screened hybrid. In r²SCAN+rVV10 it moves by -0.15 eV from Γ to the zone's boundary. In HSE06 and the screened hybrid the perfect sheet's own level for trapped holes is deeper than this one or within 0.2 eV of it, so in this step the defect holds them little better, if at all. In HSE06 the charge 0 is never the lowest (negative U).", "HSE06": -1.7, "screened hybrid": -1.76, "r²SCAN+rVV10": -1.45, "rev-vdW-DF2": -1.22}, {"member": "Ga_Bi", "note": "HSE06's gap is 3.77 eV. At the charge 0 the same atoms were 0.2 eV lower as another defect, in HSE06, which isn't counted. In HSE06 the charge -1 is never the lowest (negative U).", "HSE06": 1.61, "screened hybrid": 1.57, "r²SCAN+rVV10": 1.33, "rev-vdW-DF2": 1.3}, {"member": "Ge_Bi", "note": "HSE06's gap is 3.77 eV. In HSE06 the charge 0 is never the lowest (negative U).", "HSE06": 0.01, "screened hybrid": 0.1, "r²SCAN+rVV10": -0.06, "rev-vdW-DF2": -0.25}, {"member": "In_Bi", "note": "HSE06's gap is 3.77 eV. In HSE06 the charge -1 is never the lowest (negative U).", "HSE06": 1.61, "screened hybrid": 1.64, "r²SCAN+rVV10": 1.44, "rev-vdW-DF2": 1.31}, {"member": "Sn_Bi", "note": "HSE06's gap is 3.77 eV. In HSE06 the charge 0 is never the lowest (negative U).", "HSE06": -0.02, "screened hybrid": 0.09, "r²SCAN+rVV10": -0.01, "rev-vdW-DF2": -0.15}, {"member": "Sb_Bi", "note": "No such level was found in or near the gap, though a (0/-2) level was."}], "agreement": {"margin": 0.1, "all methods": {"on_each_member's_sign": {"agree": 6, "disagree": 1, "too_close_to_tell": 2}, "on_each_pair's_order": {"agree": 29, "disagree": 2, "too_close_to_tell": 5}}, "screened hybrid against HSE06": {"on_each_member's_sign": {"agree": 6, "disagree": 0, "too_close_to_tell": 3}, "on_each_pair's_order": {"agree": 29, "disagree": 0, "too_close_to_tell": 7}, "mean_difference": -0.0444, "mean_absolute_difference_as_percent_of_the_mean_size": 9.7, "mean_absolute_difference_in_changes_between_members_as_percent_of_their_mean_size": 8.1}, "r²SCAN+rVV10 against HSE06": {"on_each_member's_sign": {"agree": 6, "disagree": 1, "too_close_to_tell": 2}, "on_each_pair's_order": {"agree": 29, "disagree": 2, "too_close_to_tell": 5}, "mean_difference": -0.119, "mean_absolute_difference_as_percent_of_the_mean_size": 17.9, "mean_absolute_difference_in_changes_between_members_as_percent_of_their_mean_size": 14.9}, "rev-vdW-DF2 against HSE06": {"on_each_member's_sign": {"agree": 6, "disagree": 1, "too_close_to_tell": 2}, "on_each_pair's_order": {"agree": 30, "disagree": 0, "too_close_to_tell": 6}, "mean_difference": -0.0967, "mean_absolute_difference_as_percent_of_the_mean_size": 28.3, "mean_absolute_difference_in_changes_between_members_as_percent_of_their_mean_size": 21.2}}}]}